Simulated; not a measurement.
{"formula": "Eu2GeB2O8", "space_group": "Pbcn", "property": "electric field gradients and quadrupole couplings", "method": {"name": "r²SCAN", "program": "dft", "known_error": "In our tests on 74 crystals, none a known magnet or with a U, 83 quadrupole couplings lay typically 10% from the measured ones, but small ones can be far off, and in four salts with nearly degenerate d orbitals Fe's Mössbauer splittings were mostly 1.6 to 3 times too large."}, "notes": ["The gradients are for atoms at rest. Vzz is the tensor's principal value of largest size. A coupling is the size of eQVzz/h, for the isotope's tabulated quadrupole moment Q (Stone, IAEA, INDC(NDS)-0833, 2021). A site's number counts its element's sites in the structure's order.", "Spin–orbit coupling is left out, which can move the gradients at and beside Eu. In our tests it moved some heavy elements' by next to nothing, and Bi's in Bi₂Se₃ by over half.", "The gradients are those of the magnetic state, whose order, uneven filling of the orbitals or slight distortion can give a site a gradient or an asymmetry that the structure's symmetry forbids. Where it makes a site's atoms differ, the largest is given. An NQR line leaves out the hyperfine field of that order, which would split it.", "The remaining notes are on the crystal's structure and ground state.", "r²SCAN puts Eu's filled 4f levels too high, which narrows the gap of a compound of divalent Eu or closes it, and its volume can be 5% too small. It also binds trivalent Eu too weakly, by about 0.6 eV for each Eu atom beyond its usual error, in our test against measurement.", "Beside the open 4f shell of trivalent Ce, Eu or Yb, the gap in r²SCAN usually opens at the 4f levels, and was 4 to 8 times too narrow in our tests on five oxides.", "r²SCAN can choose the wrong magnetic order, or give one to a crystal that really has none."], "caution": "Some of these results are doubtful; see the notes after them.", "structure": {"cell": {"a": 13.538, "b": 4.449, "c": 9.417}, "sites": [["Eu", "8d", 0.1405, 0.036, 0.0273], ["Ge", "4c", 0, 0.5769, 0.25], ["B", "8d", 0.2007, 0.4681, 0.2954], ["O", "8d", 0.0049, 0.2036, 0.9012], ["O", "8d", 0.1064, 0.3457, 0.2339], ["O", "8d", 0.1938, 0.4624, 0.4481], ["O", "8d", 0.2172, 0.2221, 0.74]], "relaxed_in": "r²SCAN", "starting_structure": "a measured one from the Crystallography Open Database"}, "values": {"sites": {"Eu": {"Vzz_1e21_V_per_m2": null}, "Ge": {"Vzz_1e21_V_per_m2": -5.34, "asymmetry": 0.31, "isotope": "73Ge", "quadrupole_coupling_size_MHz": 25.3, "highest_NQR_line_MHz": 4.18}, "B": {"Vzz_1e21_V_per_m2": -0.52, "asymmetry": 0.4, "Vzz_axis": "towards a neighbouring O", "isotope": "11B", "quadrupole_coupling_size_MHz": 0.513, "highest_NQR_line_MHz": 0.263}, "O1": {"Vzz_1e21_V_per_m2": 8.58, "asymmetry": 0.23, "isotope": "17O", "quadrupole_coupling_size_MHz": 5.31, "highest_NQR_line_MHz": 1.58}, "O2": {"Vzz_1e21_V_per_m2": 9.41, "asymmetry": 0.88, "isotope": "17O", "quadrupole_coupling_size_MHz": 5.83, "highest_NQR_line_MHz": 1.57}, "O3": {"Vzz_1e21_V_per_m2": 5.4, "asymmetry": 0.25, "isotope": "17O", "quadrupole_coupling_size_MHz": 3.34, "highest_NQR_line_MHz": 0.991}, "O4": {"Vzz_1e21_V_per_m2": 7.8, "asymmetry": 0.66, "isotope": "17O", "quadrupole_coupling_size_MHz": 4.83, "highest_NQR_line_MHz": 1.35}}}, "ground_state": {"method": "r²SCAN", "program": "dft", "energy_above_hull_meV_per_atom": 9, "magnetic_order": "ferromagnetic"}, "notes_on_the_results": {"notes": ["In 10²¹ V/m², Vzz comes out as +13.7 (asymmetry 0.62) at Eu. That isn't given as a value, since the f shell isn't half full, and this calculation can't be relied on for which of its orbitals are filled.", "By Löwdin's projections, B's p orbital along the axis of Vzz holds 0.62 electrons, and the two across it 0.59 each on average. These counts move charge from anions to cations, so they compare only between sites with like neighbours, and to about 0.03 electron. In our tests an imbalance of under 0.2 electron followed the gradient poorly.", "Where the asymmetry is near 1, Vzz's sign and axis say little.", "The remaining notes are on the crystal's structure and ground state.", "Its Eu has a moment of about 6 μB, which marks it as trivalent, or nearly so. The real trivalent ion has no moment in its ground state, since its orbital moment, which is left out here, cancels its spin. r²SCAN also puts its one empty majority-spin 4f level at or just above the Fermi level, which closes any real gap or makes it far too narrow."]}, "run_times": {"this_property": ["r²SCAN single point with electric field gradients (52 atoms, 72 k-points, spin-polarised): 2.6 min on 16 vCPUs (AMD EPYC).", "r²SCAN single point (52 atoms, 72 k-points, spin-polarised): 3.0 min on 16 vCPUs (AMD EPYC).", "Together these used 90 vCPU-minutes."]}}